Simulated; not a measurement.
{"material": "TiAl(101) on GaN(10−10) (wurtzite structure)", "family": "metal films on ceramics with which they would react", "design": {"metal": "TiAl(101)", "substrate": "GaN(10-10)"}, "interface": "TiAl(101) on GaN(10−10) (wurtzite structure)", "metal_structure": "L1₀", "model": "A clean film on a clean face, at 0 K. It is strained to a common cell with at least six of its atoms to a layer, and never to a smaller one or a multiple of that, even where the two lattices match, so it usually meets the face at many different sites. The work of adhesion is the work to part them, or twice the metal's surface energy if that is less. The contact angle follows from it by the Young–Dupré equation.", "method": "r²SCAN+rVV10 with PAW at 450 eV, in the DFT code. The learned potential PET-MAD searched for the face's reconstruction and the film's placing, and DFT relaxed the lowest that it found, with the ceramic's lower half held and the film's outer layers rigid. There is no dipole correction. Each material's crystal and surface energy, and an insulator's band edges, were calculated once beforehand, and aren't among this design's timed runs.", "check_against_measurements": {"summary": "This method failed its check. On 45 pairs that would react, changes in the work of adhesion were 1.3 J/m² from those of liquid drops, mostly read at second hand, where 0.45 was allowed and predicting none gives 0.94. Under half of the large changes had the right sign. The drops' works were divided by 0.78, for temperature. A real drop lies on the products of its reaction, while this film lies on the unreacted crystal. The angle was not scored, and the height and any barrier are unchecked.", "properties": {}}, "warnings": ["A barrier below about 1 eV may be no barrier at all, since r²SCAN's Fermi level stops near its own conduction edge, which lies up to 0.8 eV below HSE06's.", "The film is perfectly ordered, and none of its elements is let gather at a face. Its contact angle is only formal."], "work_of_adhesion_J_per_m2": 2.96, "work_to_part_J_per_m2": 2.96, "work_to_part_before_sides_relax_J_per_m2": 4.07, "work_to_part_by_PET_MAD_J_per_m2": 2.71, "given_back_as_sides_relax_J_per_m2": {"film": 0.36, "ceramic": 0.75}, "contact_angle_degrees": 63, "metal_surface_energy_J_per_m2": 2.05, "ceramic_surface_energy_mean_of_both_faces_J_per_m2": 2.07, "first_layer_above_highest_ceramic_atom_angstrom": 2.05, "first_layer_to_nearest_ceramic_atom": {"Al–Ga": {"least_angstrom": 2.5, "mean_angstrom": 2.6, "film_atoms": 7, "film_atoms_near_the_least": 7, "near_means_within_angstrom": 0.35}, "Al–N": {"least_angstrom": 3.25, "mean_angstrom": 3.35, "film_atoms": 7, "film_atoms_near_the_least": 7, "near_means_within_angstrom": 0.35}, "Ti–Ga": {"least_angstrom": 2.79, "mean_angstrom": 2.85, "film_atoms": 7, "film_atoms_near_the_least": 7, "near_means_within_angstrom": 0.35}, "Ti–N": {"least_angstrom": 1.98, "mean_angstrom": 2.11, "film_atoms": 7, "film_atoms_near_the_least": 6, "near_means_within_angstrom": 0.35}}, "in_the_top_angstrom_of_a_cell_of_the_bare_face": "2 N and 2 Ga", "area_angstrom2": 98.6, "film_principal_strains": [0.0486, -0.0298], "angle_as_laid_between_film_shortest_in_plane_bond_and_face_shortest_repeat_degrees": 0.0, "k_mesh": [5, 2, 1], "electron_barrier_with_HSE06_edges_eV": 0.81, "ceramic_HSE06_gap_on_its_mesh_eV": 3.25, "barrier_range_over_the_middle_atoms_eV": 0.6, "barrier_definition": "The bulk's HSE06 conduction edge, lined up on the electrostatic potential at the slab's middle atoms, less the slab's r²SCAN+rVV10 Fermi level. The range is the span of those atoms' line-ups. That span is between single sites of a thin, relaxed slab, and isn't the mean's error. In 173 test designs the innermost atoms alone moved the mean by at most about 0.25 eV.", "bulk_HSE06_and_r2SCAN_edges_seconds_on_16_CPUs": 12, "crystals": ["TiAl is indexed in P4/mmm, with a = 2.806 Å, c = 4.057 Å, as DFT relaxed it. It started from the Materials Project's entry mp-1953, which PET-MAD relaxed first."], "structure_relaxed_by_PET_MAD": {"cell_angstrom": [[0.0, 5.173, 0.0], [-19.057, 0.0, 0.0], [0.0, 0.0, 26.53]], "elements": ["Ga", "Ga", "Ga", "Ga", "Ga", "Ga", "N", "N", "N", "N", "N", "N", "Ga", "Ga", "Ga", "Ga", "Ga", "Ga", "N", "N", "N", "N", "N", "N", "Ga", "Ga", "Ga", "Ga", "Ga", "Ga", "N", "N", "N", "N", "N", "N", "Ga", "Ga", "Ga", "Ga", "Ga", "Ga", "N", "N", "N", "N", "N", "N", "Ga", "Ga", "Ga", "Ga", "Ga", "Ga", "N", "N", "N", "N", "N", "N", "Ga", "Ga", "Ga", "Ga", "Ga", "Ga", "N", "N", "N", "N", "N", "N", "Ti", "Ti", "Ti", "Ti", "Ti", "Ti", "Ti", "Al", "Al", "Al", "Al", "Al", "Al", "Al", "Ti", "Ti", "Ti", "Ti", "Ti", "Ti", "Ti", "Al", "Al", "Al", "Al", "Al", "Al", "Al", "Ti", "Ti", "Ti", "Ti", "Ti", "Ti", "Ti", "Al", "Al", "Al", "Al", "Al", "Al", "Al", "Ti", "Ti", "Ti", "Ti", "Ti", "Ti", "Ti", "Al", "Al", "Al", "Al", "Al", "Al", "Al"], "positions_angstrom": [[-15.882, 0.158, 5.717], [-12.706, 0.158, 5.717], [-9.53, 0.158, 5.717], [-6.354, 0.158, 5.717], [-3.177, 0.158, 5.717], [-0.001, 0.158, 5.717], [-15.883, 1.953, 5.5], [-12.707, 1.953, 5.5], [-9.53, 1.953, 5.5], [-6.354, 1.953, 5.5], [-3.178, 1.953, 5.5], [-0.002, 1.953, 5.5], [-14.295, 2.57, 6.298], [-11.118, 2.57, 6.298], [-7.942, 2.57, 6.298], [-4.766, 2.57, 6.298], [-1.59, 2.57, 6.298], [-17.471, 2.57, 6.298], [-14.294, 4.512, 6.34], [-11.118, 4.512, 6.34], [-7.942, 4.512, 6.34], [-4.765, 4.512, 6.34], [-1.589, 4.512, 6.34], [-17.47, 4.512, 6.34], [-14.293, 0.008, 8.232], [-11.117, 0.008, 8.232], [-7.941, 0.008, 8.232], [-4.764, 0.008, 8.232], [-1.588, 0.008, 8.232], [-17.469, 0.008, 8.232], [-14.293, 1.957, 8.232], [-11.117, 1.957, 8.232], [-7.941, 1.957, 8.232], [-4.764, 1.957, 8.232], [-1.588, 1.957, 8.232], [-17.469, 1.957, 8.232], [-15.88, 2.576, 9.108], [-12.705, 2.576, 9.104], [-9.53, 2.576, 9.107], [-6.353, 2.58, 9.111], [-3.176, 2.584, 9.111], [0.001, 2.58, 9.11], [-15.887, 4.529, 9.139], [-12.706, 4.527, 9.128], [-9.525, 4.529, 9.138], [-6.347, 4.536, 9.158], [-3.177, 4.541, 9.171], [-0.006, 4.536, 9.157], [-15.878, 5.166, 10.976], [-12.707, 5.158, 10.964], [-9.536, 5.165, 10.974], [-6.349, 5.186, 10.996], [-3.178, 5.196, 11.014], [-0.007, 5.186, 10.995], [-15.877, 1.929, 10.953], [-12.704, 1.921, 10.945], [-9.532, 1.93, 10.952], [-6.351, 1.951, 10.963], [-3.177, 1.964, 10.965], [-0.002, 1.951, 10.963], [-14.282, 2.518, 11.894], [-11.126, 2.518, 11.893], [-7.953, 2.532, 11.895], [-4.766, 2.574, 11.896], [-1.587, 2.573, 11.895], [-17.457, 2.532, 11.895], [-14.29, 4.495, 11.882], [-11.125, 4.495, 11.88], [-7.948, 4.514, 11.943], [-4.767, 4.55, 12.039], [-1.591, 4.548, 12.035], [-17.47, 4.514, 11.944], [-8.442, 9.658, 13.883], [-11.268, 9.708, 13.848], [-14.143, 9.707, 13.848], [-16.971, 9.657, 13.885], [-19.666, 9.579, 13.927], [-22.236, 9.56, 13.928], [-24.806, 9.578, 13.932], [-7.209, 7.005, 14.28], [-9.938, 7.061, 14.219], [-12.707, 7.079, 14.192], [-15.478, 7.06, 14.219], [-18.206, 7.005, 14.28], [-20.897, 6.965, 14.316], [-23.575, 6.964, 14.316], [-8.637, 5.988, 16.438], [-11.351, 6.013, 16.433], [-14.06, 6.012, 16.432], [-16.775, 5.986, 16.438], [-19.505, 5.946, 16.436], [-22.235, 5.918, 16.43], [-24.965, 5.949, 16.438], [-7.256, 8.594, 16.374], [-9.981, 8.617, 16.351], [-12.706, 8.625, 16.338], [-15.431, 8.616, 16.35], [-18.156, 8.594, 16.373], [-20.879, 8.573, 16.381], [-23.591, 8.573, 16.382], [-8.622, 7.617, 18.722], [-11.345, 7.617, 18.722], [-14.067, 7.617, 18.722], [-16.79, 7.617, 18.722], [-19.512, 7.617, 18.722], [-22.235, 7.617, 18.722], [-24.957, 7.617, 18.722], [-7.261, 10.204, 18.722], [-9.984, 10.204, 18.722], [-12.706, 10.204, 18.722], [-15.429, 10.204, 18.722], [-18.151, 10.204, 18.722], [-20.874, 10.204, 18.722], [-23.596, 10.204, 18.722], [-8.622, 9.291, 21.03], [-11.345, 9.291, 21.03], [-14.067, 9.291, 21.03], [-16.79, 9.291, 21.03], [-19.512, 9.291, 21.03], [-22.235, 9.291, 21.03], [-24.957, 9.291, 21.03], [-7.261, 6.705, 21.03], [-9.984, 6.705, 21.03], [-12.706, 6.705, 21.03], [-15.429, 6.705, 21.03], [-18.151, 6.705, 21.03], [-20.874, 6.705, 21.03], [-23.596, 6.705, 21.03]]}, "structure_relaxed_by_DFT": {"cell_angstrom": [[0.0, 5.173, 0.0], [-19.057, 0.0, 0.0], [0.0, 0.0, 26.53]], "elements": ["Ga", "Ga", "Ga", "Ga", "Ga", "Ga", "N", "N", "N", "N", "N", "N", "Ga", "Ga", "Ga", "Ga", "Ga", "Ga", "N", "N", "N", "N", "N", "N", "Ga", "Ga", "Ga", "Ga", "Ga", "Ga", "N", "N", "N", "N", "N", "N", "Ga", "Ga", "Ga", "Ga", "Ga", "Ga", "N", "N", "N", "N", "N", "N", "Ga", "Ga", "Ga", "Ga", "Ga", "Ga", "N", "N", "N", "N", "N", "N", "Ga", "Ga", "Ga", "Ga", "Ga", "Ga", "N", "N", "N", "N", "N", "N", "Ti", "Ti", "Ti", "Ti", "Ti", "Ti", "Ti", "Al", "Al", "Al", "Al", "Al", "Al", "Al", "Ti", "Ti", "Ti", "Ti", "Ti", "Ti", "Ti", "Al", "Al", "Al", "Al", "Al", "Al", "Al", "Ti", "Ti", "Ti", "Ti", "Ti", "Ti", "Ti", "Al", "Al", "Al", "Al", "Al", "Al", "Al", "Ti", "Ti", "Ti", "Ti", "Ti", "Ti", "Ti", "Al", "Al", "Al", "Al", "Al", "Al", "Al"], "positions_angstrom": [[-15.882, 0.158, 5.717], [-12.706, 0.158, 5.717], [-9.53, 0.158, 5.717], [-6.354, 0.158, 5.717], [-3.177, 0.158, 5.717], [-0.001, 0.158, 5.717], [-15.883, 1.953, 5.5], [-12.707, 1.953, 5.5], [-9.53, 1.953, 5.5], [-6.354, 1.953, 5.5], [-3.178, 1.953, 5.5], [-0.002, 1.953, 5.5], [-14.295, 2.57, 6.298], [-11.118, 2.57, 6.298], [-7.942, 2.57, 6.298], [-4.766, 2.57, 6.298], [-1.59, 2.57, 6.298], [-17.471, 2.57, 6.298], [-14.294, 4.512, 6.34], [-11.118, 4.512, 6.34], [-7.942, 4.512, 6.34], [-4.765, 4.512, 6.34], [-1.589, 4.512, 6.34], [-17.47, 4.512, 6.34], [-14.293, 0.008, 8.232], [-11.117, 0.008, 8.232], [-7.941, 0.008, 8.232], [-4.764, 0.008, 8.232], [-1.588, 0.008, 8.232], [-17.469, 0.008, 8.232], [-14.293, 1.957, 8.232], [-11.117, 1.957, 8.232], [-7.941, 1.957, 8.232], [-4.764, 1.957, 8.232], [-1.588, 1.957, 8.232], [-17.469, 1.957, 8.232], [-15.88, 2.573, 9.116], [-12.705, 2.573, 9.118], [-9.53, 2.573, 9.116], [-6.354, 2.575, 9.112], [-3.176, 2.577, 9.112], [0.001, 2.575, 9.112], [-15.887, 4.526, 9.121], [-12.705, 4.525, 9.112], [-9.523, 4.526, 9.121], [-6.344, 4.53, 9.138], [-3.176, 4.534, 9.151], [-0.008, 4.53, 9.138], [-15.878, 5.16, 10.98], [-12.705, 5.156, 10.971], [-9.532, 5.16, 10.98], [-6.347, 5.174, 10.991], [-3.176, 5.182, 11.002], [-0.006, 5.174, 10.991], [-15.888, 1.922, 10.94], [-12.705, 1.918, 10.945], [-9.522, 1.922, 10.94], [-6.343, 1.935, 10.937], [-3.176, 1.948, 10.941], [-0.01, 1.935, 10.937], [-14.296, 2.51, 11.916], [-11.114, 2.51, 11.916], [-7.936, 2.517, 11.908], [-4.764, 2.535, 11.911], [-1.589, 2.535, 11.911], [-17.474, 2.517, 11.908], [-14.289, 4.496, 11.857], [-11.121, 4.496, 11.857], [-7.934, 4.511, 11.914], [-4.758, 4.534, 12.012], [-1.595, 4.534, 12.012], [-17.476, 4.511, 11.914], [-8.441, 9.637, 13.869], [-11.262, 9.704, 13.835], [-14.15, 9.705, 13.835], [-16.971, 9.637, 13.869], [-19.665, 9.558, 13.907], [-22.235, 9.585, 13.881], [-24.804, 9.559, 13.907], [-7.232, 7.011, 14.258], [-9.958, 7.056, 14.216], [-12.706, 7.077, 14.196], [-15.454, 7.056, 14.216], [-18.18, 7.011, 14.258], [-20.888, 6.979, 14.29], [-23.582, 6.979, 14.29], [-8.649, 6.036, 16.433], [-11.359, 6.062, 16.442], [-14.053, 6.062, 16.442], [-16.764, 6.037, 16.433], [-19.498, 5.987, 16.417], [-22.235, 5.95, 16.408], [-24.972, 5.987, 16.417], [-7.264, 8.639, 16.355], [-9.986, 8.668, 16.336], [-12.706, 8.678, 16.327], [-15.426, 8.668, 16.336], [-18.148, 8.639, 16.355], [-20.874, 8.611, 16.356], [-23.595, 8.611, 16.356], [-8.622, 7.691, 18.691], [-11.345, 7.691, 18.691], [-14.068, 7.691, 18.691], [-16.79, 7.691, 18.691], [-19.512, 7.691, 18.691], [-22.235, 7.691, 18.691], [-24.958, 7.691, 18.691], [-7.261, 10.278, 18.691], [-9.984, 10.278, 18.691], [-12.706, 10.278, 18.691], [-15.429, 10.278, 18.691], [-18.151, 10.278, 18.691], [-20.874, 10.278, 18.691], [-23.596, 10.278, 18.691], [-8.622, 9.365, 20.998], [-11.345, 9.365, 20.998], [-14.068, 9.365, 20.998], [-16.79, 9.365, 20.998], [-19.512, 9.365, 20.998], [-22.235, 9.365, 20.998], [-24.958, 9.365, 20.998], [-7.261, 6.779, 20.998], [-9.984, 6.779, 20.998], [-12.706, 6.779, 20.998], [-15.429, 6.779, 20.998], [-18.151, 6.779, 20.998], [-20.874, 6.779, 20.998], [-23.596, 6.779, 20.998]]}, "notes_on_the_results": {"warnings": ["By PET-MAD's energies of known phases, these two would react, by 0.62 eV an atom. This is their contact before any new phase has grown."]}, "run_times": ["search of a film's placings with PET-MAD (128 atoms): 75 s on 16 vCPUs (Intel Xeon).", "r²SCAN+rVV10 relaxation of a slab, 5 runs (56 to 128 atoms): 40 to 709 s each on 16 vCPUs (AMD EPYC, Intel Xeon).", "r²SCAN+rVV10 levels of a slab (128 atoms): 126 s on 16 vCPUs (AMD EPYC)."]}